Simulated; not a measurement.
{"formula": "Mg3FePt4", "space_group": "P4/mmm", "property": "magnetocrystalline anisotropy and orbital moments", "method": {"name": "r²SCAN with spin–orbit coupling, in the projected form, by second variation, summed by tetrahedra", "program": "dft", "known_error": "On 20 ferromagnetic metals in our tests, given their measured structures and orders, it had the measured easy direction for 16 and the anisotropy constant within a factor of two for 10, but another order can reverse its sign. r²SCAN has no unique form for spins that can tilt. On 60 random magnets with small cells, in the DFT code but with smearing, older PAW data and coarser k-meshes, the spin–orbit part in its multicollinear form, which we trust less, differed from the projected form's by a median of 21%, and had the other sign for 6. In the projected form, second variation came within 10% of self-consistent runs for 56 of the 58 of those that had both."}, "notes": ["With so heavy an element, second variation can be a third off a self-consistent result.", "The anisotropy is for 0 K, and includes the dipolar energy. We haven't tested the orbital moments against measurements.", "An element's sites are numbered as they come in the structure.", "The remaining notes are on the crystal's structure and ground state.", "r²SCAN puts the magnetic metals Cr, Fe and Co too low in energy beside many of their compounds, so one that has been made can seem unstable, most of all where that element is among its competing phases.", "r²SCAN can give a metal moments that are too large, or that the real one lacks, and can choose the wrong order."], "values": {"anisotropy_constant_MJ_per_m3": -4.77, "anisotropy_energy_meV_per_magnetic_atom": -3.6, "easy_plane_at_right_angles_to": "c", "direction_is_clear_of_the_k_point_error": true, "orbital_moments_μB": {"spins along c": {"Fe": 0.075, "Pt2": 0.078}, "spins along a": {"Fe": 0.039, "Pt2": 0.068}}}, "structure": {"cell": {"a": 2.924, "c": 14.191}, "sites": [["Mg", "1a", 0, 0, 0], ["Mg", "2g", 0, 0, 0.2529], ["Fe", "1b", 0, 0, 0.5], ["Pt", "2h", 0.5, 0.5, 0.1264], ["Pt", "2h", 0.5, 0.5, 0.385]], "relaxed_in": "r²SCAN", "starting_structure": "a calculated one from the Alexandria database"}, "ground_state": {"method": "r²SCAN", "program": "dft", "energy_above_hull_meV_per_atom": 19, "magnetic_order": "antiferromagnetic"}, "notes_on_the_results": {"notes": ["In the calculated order, spins are parallel out to 13.08 Å, and opposed in all of the Fe–Fe pairs at 14.19 Å and in all at 14.49 Å. The real crystal's pattern can be another.", "Spin–orbit coupling is added to the collinear state by second variation. In r²SCAN the spin moments within atomic spheres are Fe ±3.42, Pt2 ±0.28 μB.", "The spins lie in the plane at right angles to c. Along c they cost 3.61 meV per magnetic atom more, so K = −4.77 MJ/m³, to within about 0.14 from the k-points and how they are summed.", "In meV per magnetic atom, the energy along a less that along c is made of −3.25 from spin–orbit coupling in second variation with smearing, −0.18 from removing the smearing and −0.18 from the dipolar fields between the atoms (without a sample's shape). Half the change in each element's spin–orbit energy is Mg +0.00, Fe +0.76, Pt −3.87. That splits what two elements cause together equally between them, and would add up to the first part if second order were exact.", "Orbital moments are means over a site's atoms, projected on orthogonalised (Löwdin) atomic orbitals, in second variation, and positive where parallel to the atom's spin.", "The dipolar part is summed over the spin density of the run without spin–orbit coupling. It leaves out each atom's field on itself, taking an atom to be all the points that lie nearest to it.", "In its projected form, r²SCAN sees the spin density only along the direction that is being tested, so a tilt of the spins away from that direction has no exchange field.", "The finest k-mesh has 1,296 points. The directions' energies are summed on it by tetrahedra, which have no smearing but converge more slowly with the k-mesh. The density, the spin and orbital moments and the elements' shares have a Gaussian smearing of 0.1 eV. The PAW data and the cutoff, of 627 eV, are the defaults of the DFT code."]}, "run_times": {"this_property": ["r²SCAN single point (16 atoms, 162 k-points, spin-polarised): 42 s on 8 vCPUs (Intel Xeon).", "NumPy and SciPy, dipolar sum over the spin density: 8 s on 8 vCPUs (Intel Xeon).", "r²SCAN single point with force-theorem magnetic anisotropy, continued from the converged state, 2 runs (16 atoms, 162 k-points, spin-polarised): 3.4 min and 9.4 min (1,296-point k-mesh for the non-self-consistent bands) on 8 vCPUs (Intel Xeon).", "Together these used 1.8 vCPU-hours."]}}